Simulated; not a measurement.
{"formula": "K2SiCl6", "space_group": "Fm-3m", "property": "orbital make-up of the electronic states", "method": {"name": "r²SCAN+rVV10, with Löwdin's projections of the states", "program": "our DFT code", "known_error": "In our tests on 61 crystals, our DFT code and VASP agreed within 0.05 eV on a centre and 1 point on a share nine times in ten, but another choice of orbitals often changes a share by 10 to 60% of itself, and typically moves a centre by 0.1 eV, or by 0.3 for an early metal's d and 0.7 for a metal's p."}, "notes": ["Our DFT code projects the states on free atoms' orbitals, made orthogonal by Löwdin's method, and our own script averages over energy, so counts and shares are approximate.", "A shell's centre is the mean energy of the middle 80% of its filled states, over all its element's atoms, and its marks are the means around their 10% and 90% points. Its count includes its share of the bonds, so a formally empty shell has one too.", "Energies are from the valence-band top, and states are counted down to −17 eV. A shell may have gaps between its marks, so its centre is a mean and needn't be a level. Weight in a distant band can pull a mark far out, and the centre too.", "The shares of the highest filled and the lowest empty state are means over any states that are degenerate with them. Those within 0.3 eV can differ, since a flatter band nearby can outweigh that state.", "The remaining notes are on the crystal's structure and ground state.", "The gap of a halide in r²SCAN+rVV10 is typically 25 to 35% too narrow, by our tests."], "caution": "Some of these results are doubtful; see the notes after them.", "structure": {"cell": {"a": 9.534}, "sites": [["K", "8c", 0.25, 0.25, 0.25], ["Si", "4a", 0, 0, 0], ["Cl", "24e", 0.2328, 0, 0]], "relaxed_in": "r²SCAN+rVV10", "starting_structure": "a calculated one from the Alexandria database"}, "values": {"filled_shells": {"K 3p": {"electrons_per_atom": 6.0, "centre_eV": -11.59, "lower_mark_eV": -11.6, "upper_mark_eV": -11.6}, "Si 3p": {"electrons_per_atom": 2.0, "centre_eV": null, "lower_mark_eV": null, "upper_mark_eV": -3.9}, "Cl 3p": {"electrons_per_atom": 5.5, "centre_eV": -1.8, "lower_mark_eV": -4.3, "upper_mark_eV": -0.4}}, "shares_within_0.3_eV_of_the_valence_band_top_percent": {"Cl 3p": 100}, "shares_within_0.3_eV_of_the_conduction_band_bottom_percent": {"Cl 3p": 40, "Si 3p": 1, "the rest": 59}, "shares_of_the_highest_filled_state_percent": {"Cl 3p": 100}, "shares_of_the_lowest_empty_state_percent": {"Cl 3p": 39, "the rest": 61}}, "ground_state": {"method": "r²SCAN+rVV10", "program": "our DFT code", "energy_above_hull_meV_per_atom": 24, "magnetic_order": "none"}, "notes_on_the_results": {"notes": ["Part of Si 3p lies far down, among the s bands, which pull its lower mark down to −14.4 eV, and can pull its centre too, which comes out at −8.08 eV, so neither is given as a value.", "The highest energy at which K 3p holds most of the states is −11.52 eV, and the next band begins 4.20 eV above that.", "The rest of the states lies in shells that aren't named, such as most elements' outer s, or in no orbital, as between the atoms. At the conduction-band bottom it is so large that the named shells are a poor description. Most metals' empty p shells aren't projected on, so their neighbours' counts and shares take in part of that weight."]}, "run_times": {"this_property": ["Our DFT code, r²SCAN+rVV10 single point with density of states (9 atoms, 5×5×5 k-mesh, 10×10×10 k-mesh for the density of states): 8 s on 16 vCPUs (Intel Xeon)."]}}